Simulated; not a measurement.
{"formula": "La4AuSn", "space_group": "P2_1/m", "property": "Mössbauer parameters", "of": {"nucleus": "119Sn"}, "method": {"name": "r²SCAN", "program": "dft", "known_error": "These runs use the DFT code's usual PAW data, as the ground state did."}, "notes": ["The parameters are for atoms at rest. Velocities are for the γ ray of 23.87 keV. The splitting has the sign of eQVzz, for the excited level's tabulated quadrupole moment Q of −132 mb (Stone, IAEA, INDC(NDS)-0833, 2021).", "The hyperfine field rests on the calculated magnetic order, leaves out its orbital and dipolar parts, and isn't given as a value. At Sb in Pd₂MnSb it was 15% too large (Phys. Rev. C 13, OSTI 7362589).", "The isomer shift is against CaSnO₃ or SnO₂, from the density at the nucleus by a straight line that is fitted to the measured shifts of 27 sites. How well it ranks similar crystals hasn't been tested.", "Spin–orbit coupling is left out, which can move the gradients at and beside Au and Sn. In our tests it moved some heavy elements' by next to nothing, and Bi's in Bi₂Se₃ by over half.", "The gradients are those of the magnetic state, whose order, uneven filling of the orbitals or slight distortion can give a site a gradient or an asymmetry that the structure's symmetry forbids."], "caution": "The crystal's structure or ground state is in some doubt; see the notes after the results.", "structure": {"cell": {"a": 5.641, "b": 7.272, "c": 9.295, "beta": 98.51}, "sites": [["La", "2e", 0.1814, 0.25, 0.0492], ["La", "2e", 0.7834, 0.25, 0.6264], ["La", "4f", 0.3119, 0.526, 0.7235], ["Au", "2e", 0.6635, 0.25, 0.9467], ["Sn", "2e", 0.2261, 0.25, 0.4119]], "relaxed_in": "r²SCAN", "starting_structure": "a calculated one from the Alexandria database"}, "values": {"sites": {"Sn": {"isomer_shift_mm_per_s": 1.81, "quadrupole_splitting_mm_per_s": -0.22, "Vzz_1e21_V_per_m2": 2.65, "asymmetry": 0.38, "Vzz_axis": "along b (towards a neighbouring La)", "contact_hyperfine_field_T": null}}}, "ground_state": {"method": "r²SCAN", "program": "dft", "energy_above_hull_meV_per_atom": 55, "magnetic_order": "ferrimagnetic", "kind_of_order_is_decided_in_this_method": false}, "notes_on_the_results": {"notes": ["At Sn the calculation gives a contact hyperfine field of −8.8 T, counted as positive along the crystal's net spin moment.", "The remaining notes are on the crystal's structure and ground state.", "The magnetic order is undecided, since the lowest states are too close to rank with confidence. DFT often gives a metal weak moments that the real one lacks, so this one's may not be real."]}, "run_times": {"this_property": ["r²SCAN single point with electric field gradients (12 atoms, 528 k-points, spin-polarised): 8.1 min on 16 vCPUs (Intel Xeon).", "r²SCAN single point with electric field gradients on a coarser k-mesh as a check (12 atoms, 270 k-points, spin-polarised): 3.0 min on 16 vCPUs (Intel Xeon).", "Together these used 3.0 vCPU-hours."]}}